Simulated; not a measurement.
{"material": "amorphous SiO₂/largely crystalline HfO₂ with an oxide layer of 50% Dy and 50% Hg", "family": "dipole layers between amorphous silica and largely crystalline hafnia", "design": {"dopant": "Hg", "codopant": "Dy", "share": 50}, "added_cations_1e14_per_cm2": {"Dy": 3.63, "Hg": 3.63}, "method": "Learned potentials made this structure. NEP89 quenched the two films, and PET-MAD relaxed them, and then, with every mass set to 25 u, melted the middle of the stack at 5000 K, held it at 3200 K for 4.5 ps, cooled it to 1400 K in 9 ps and then to 100 K, and relaxed it. r²SCAN in our DFT code at 500 eV (PAW, Γ point, dipole correction) then relaxed it for up to 12 steps, towards 0.12 eV/Å. Atoms tagged 0 stayed where the potentials put them, and those tagged 2 moved as one body. The undoped stacks' and crystalline oxides' values were calculated beforehand in our DFT code, with the same PAW files. A threshold shift is the vacuum step of a blank, which is the same stack with a layer of HfO₂, less this stack's. The learned potential is poor for open 4f shells, so it melted Y in place of Dy, and only the DFT relaxation tells the two apart. There Dy is trivalent, with its 4f electrons held in the core, so their levels are left out of the gap.", "check_against_measurements": "This method missed its check: for six elements, differences between mean shifts were 0.32 V off, where 0.25 was allowed and predicting no change gives 0.44. That supports a large change's direction, and not its size. The other quantities are unchecked. Measured with Dy alone, in other stacks: about −0.25 V from a 1 nm cap, of which an unknown share reached the interface (Van Elshocht et al., Journal of Vacuum Science and Technology B 27, 209, 2009). No measured shift was compared for Hg.", "limits": "There is no silicon channel, gate metal or fixed charge, and the layer was put at the interface by hand. The potentials have no explicit long-range electrostatics. PET-MAD's energies favour large dipoles more than r²SCAN's do, so it probably exaggerates differences between layers. The slab's free faces can set its gap. The melt's height is fixed by an assumed volume for each oxide, which the added thickness mostly repeats.", "note": "This is one small glass. Its step scatters from glass to glass by 0.6 to 1.2 V, depending on the layer, so only the mean of many is a prediction. A state's shares are as our DFT code divides it among the atoms, and another division would give other shares.", "caution": "Some of these results are doubtful; see the notes after them.", "zero_of_the_shifts": "The blank only adds HfO₂ to HfO₂, which should shift nothing, yet its vacuum step lies 0.26 ± 0.05 V from that of the stack with no layer, for an unknown cause. So the zero of these shifts is unsure by about that much, and those from the blank were mostly more negative than the measured ones.", "r2SCAN": {"vacuum_step_hafnia_less_silica_eV": -1.716, "slab_gap_eV": 1.946, "highest_filled_state_shares": {"O": 0.89, "Si": 0.0, "Hf": 0.02, "Hg": 0.07, "Dy": 0.01}, "lowest_empty_state_shares": {"O": 0.49, "Si": 0.0, "Hf": 0.05, "Hg": 0.45, "Dy": 0.01}, "threshold_shift_V": 0.02, "largest_force_left_eV_per_angstrom": 1.221, "dopants": {"Dy": {"effective_coordination_number": 5.3, "oxygen_bond_angstrom": 2.255, "share_of_its_oxygens_on_Si": 0.32, "share_of_its_oxygens_on_Hf": 0.74}, "Hg": {"effective_coordination_number": 3.24, "oxygen_bond_angstrom": 2.216, "share_of_its_oxygens_on_Si": 0.08, "share_of_its_oxygens_on_Hf": 0.92}}, "Si_O_Si_bridges": 46, "oxygens_on_one_Si": 5, "O_O_bonds": 0}, "structure_from_the_learned_potentials": {"cell_angstrom": [10.5, 10.5, 29.0], "elements": "O O O O O Si Si O O O O O O O Si O O Si O O O Si Si Si Si O O Si O O O Si O Si O O O O O O O Si O O O Si O Si O O Si Si O O Si O Si O O Si Si O O O Si O Si O O Si O Si O O O O Hf Hf O Hf Hf O O O O O O O O Hf O O Hf Hf O Hf O Hf Hf O O O Hf O Hf Hf O Hf O Hf O O O O Hf O Hf Hf O Hf O Hf O Hf O O O O O O O O O O O O O O O Hf Hf Hf O O O Hg O O Hg Hg O O Hg O O O O Dy Dy Dy Dy O", "tags": "000100001100000111100001011101001111100100100110101111101101001110011110211212212211111222212122211111211222112122121222111211122212112221212112111111111111111111", "positions_angstrom": [[8.595, 2.858, 5.131], [7.49, 2.323, 7.441], [4.572, 2.184, 7.726], [4.49, 6.091, 11.837], [8.938, 7.068, 8.382], [7.246, 3.088, 6.032], [4.482, 1.883, 6.136], [7.182, 4.684, 6.315], [8.026, 3.256, 11.491], [4.806, 0.035, 9.313], [0.291, 10.341, 7.796], [3.583, 8.041, 5.679], [9.866, 8.601, 6.089], [5.073, 6.066, 6.243], [10.054, 2.414, 5.733], [9.965, 5.126, 11.41], [0.716, 7.651, 11.376], [4.97, 1.656, 9.26], [3.321, 4.814, 9.901], [5.875, 2.416, 5.452], [7.478, 7.368, 6.281], [3.532, 6.531, 6.283], [8.811, 2.454, 8.363], [4.468, 7.711, 11.752], [6.568, 6.095, 6.818], [8.946, 3.84, 9.194], [2.301, 9.634, 10.331], [4.094, 2.165, 11.943], [2.935, 6.519, 7.804], [1.882, 5.468, 12.042], [10.207, 0.818, 5.395], [3.209, 9.513, 6.267], [3.606, 3.66, 12.363], [6.982, 8.449, 13.624], [1.034, 9.91, 12.723], [10.331, 7.033, 14.98], [9.082, 1.183, 9.268], [2.65, 5.409, 5.469], [6.499, 6.269, 8.439], [6.366, 2.148, 9.92], [4.184, 0.282, 5.891], [2.167, 3.931, 6.01], [1.029, 5.852, 9.479], [8.343, 9.506, 7.908], [10.048, 2.59, 7.343], [7.637, 6.878, 9.42], [7.794, 1.676, 13.209], [9.527, 10.202, 8.805], [7.744, 5.756, 10.552], [0.786, 3.398, 5.307], [3.37, 4.999, 11.521], [1.744, 8.91, 11.718], [9.562, 9.47, 10.251], [4.381, 8.143, 10.162], [0.715, 6.079, 11.055], [2.064, 4.099, 7.645], [3.647, 9.407, 9.419], [5.672, 2.078, 12.336], [1.741, 9.798, 5.671], [8.673, 4.447, 10.667], [8.673, 8.107, 7.113], [3.147, 9.31, 7.869], [7.507, 7.143, 14.407], [3.081, 8.248, 12.417], [8.136, 9.354, 11.087], [3.262, 2.797, 5.606], [2.335, 5.307, 8.716], [7.306, 8.262, 10.181], [7.412, 0.284, 11.157], [7.117, 1.87, 11.524], [8.271, 8.811, 12.606], [0.245, 10.005, 6.205], [3.874, 2.678, 23.802], [8.253, 9.87, 18.844], [0.283, 0.817, 18.044], [1.432, 2.677, 23.863], [4.212, 0.996, 19.293], [2.582, 4.426, 23.437], [9.082, 7.926, 21.848], [9.05, 2.46, 14.509], [10.493, 6.176, 22.338], [9.123, 9.682, 23.799], [4.731, 6.217, 20.126], [7.09, 5.181, 16.742], [3.046, 5.638, 15.213], [2.867, 10.016, 19.186], [9.286, 4.488, 15.169], [9.122, 2.681, 23.801], [6.681, 2.679, 23.856], [2.581, 0.926, 23.436], [6.362, 0.929, 22.038], [7.629, 2.055, 15.88], [7.828, 4.428, 23.43], [3.89, 4.339, 19.659], [1.432, 9.675, 23.861], [10.495, 2.678, 22.332], [9.084, 0.935, 21.845], [3.46, 3.913, 16.312], [6.437, 9.274, 18.307], [5.252, 9.669, 20.118], [9.765, 7.244, 17.81], [2.01, 4.66, 19.572], [2.581, 7.925, 23.438], [9.652, 4.518, 18.165], [0.747, 5.81, 18.528], [5.243, 6.179, 22.328], [6.357, 4.429, 22.039], [7.828, 7.928, 23.43], [5.582, 0.61, 17.886], [9.478, 0.878, 19.591], [3.834, 0.929, 21.851], [7.207, 7.566, 19.532], [6.681, 6.179, 23.854], [3.874, 9.681, 23.808], [9.135, 8.005, 19.595], [3.833, 7.932, 21.852], [3.63, 8.142, 19.681], [7.831, 0.929, 23.428], [1.11, 0.928, 22.047], [10.497, 9.676, 22.332], [7.147, 7.779, 17.032], [8.748, 4.041, 19.778], [4.808, 7.948, 18.089], [5.244, 2.678, 22.33], [6.945, 4.698, 19.273], [10.067, 6.18, 20.228], [4.99, 2.671, 20.236], [1.108, 4.429, 22.051], [1.434, 6.176, 23.869], [3.877, 6.179, 23.805], [10.322, 9.585, 20.255], [6.682, 9.679, 23.856], [8.043, 2.251, 19.047], [3.416, 2.602, 18.208], [9.079, 4.434, 21.846], [3.83, 4.432, 21.848], [9.123, 6.178, 23.81], [4.596, 4.919, 17.805], [1.11, 7.923, 22.05], [8.489, 6.418, 15.965], [5.243, 9.679, 22.333], [6.171, 6.272, 18.228], [0.189, 3.022, 13.398], [6.359, 7.93, 22.04], [3.816, 2.095, 10.346], [2.509, 7.53, 16.003], [1.404, 4.673, 16.9], [10.161, 0.757, 14.894], [1.516, 9.633, 17.272], [0.779, 2.726, 17.489], [2.152, 2.88, 15.209], [6.56, 9.679, 14.558], [10.196, 9.117, 14.708], [5.74, 8.203, 12.574], [10.279, 2.65, 20.28], [3.47, 1.086, 12.918], [2.048, 7.344, 18.834], [1.48, 1.366, 13.749], [6.039, 1.257, 14.536], [0.877, 4.844, 14.52], [6.576, 3.069, 17.454], [5.03, 2.865, 15.753]]}, "structure_after_r2SCAN": {"cell_angstrom": [10.5, 10.5, 29.0], "elements": "O O O O O Si Si O O O O O O O Si O O Si O O O Si Si Si Si O O Si O O O Si O Si O O O O O O O Si O O O Si O Si O O Si Si O O Si O Si O O Si Si O O O Si O Si O O Si O Si O O O O Hf Hf O Hf Hf O O O O O O O O Hf O O Hf Hf O Hf O Hf Hf O O O Hf O Hf Hf O Hf O Hf O O O O Hf O Hf Hf O Hf O Hf O Hf O O O O O O O O O O O O O O O Hf Hf Hf O O O Hg O O Hg Hg O O Hg O O O O Dy Dy Dy Dy O", "tags": "000100001100000111100001011101001111100100100110101111101101001110011110211212212211111222212122211111211222112122121222111211122212112221212112111111111111111111", "positions_angstrom": [[8.595, 2.858, 5.131], [7.49, 2.323, 7.441], [4.572, 2.184, 7.726], [4.438, 6.088, 11.87], [8.938, 7.068, 8.382], [7.246, 3.088, 6.032], [4.482, 1.883, 6.136], [7.182, 4.684, 6.315], [7.984, 3.166, 11.495], [4.752, 0.037, 9.372], [0.291, 10.341, 7.796], [3.583, 8.041, 5.679], [9.866, 8.601, 6.089], [5.073, 6.066, 6.243], [10.054, 2.414, 5.733], [9.927, 5.051, 11.451], [0.641, 7.563, 11.271], [4.922, 1.65, 9.24], [3.326, 4.848, 9.908], [5.875, 2.416, 5.452], [7.478, 7.368, 6.281], [3.532, 6.531, 6.283], [8.811, 2.454, 8.363], [4.387, 7.694, 11.687], [6.568, 6.095, 6.818], [8.93, 3.823, 9.22], [2.221, 9.59, 10.297], [4.048, 2.149, 11.872], [2.935, 6.519, 7.804], [1.821, 5.401, 11.992], [10.207, 0.818, 5.395], [3.209, 9.513, 6.267], [3.565, 3.622, 12.349], [6.915, 8.316, 13.488], [0.874, 9.744, 12.64], [10.25, 6.899, 14.87], [9.092, 1.185, 9.273], [2.65, 5.409, 5.469], [6.499, 6.269, 8.439], [6.315, 2.172, 9.881], [4.184, 0.282, 5.891], [2.167, 3.931, 6.01], [0.974, 5.753, 9.438], [8.343, 9.506, 7.908], [10.048, 2.59, 7.343], [7.651, 6.824, 9.413], [7.707, 1.433, 13.05], [9.527, 10.202, 8.805], [7.725, 5.707, 10.562], [0.786, 3.398, 5.307], [3.342, 4.978, 11.529], [1.652, 8.808, 11.633], [9.538, 9.472, 10.259], [4.302, 8.097, 10.105], [0.654, 5.994, 10.995], [2.064, 4.099, 7.645], [3.599, 9.403, 9.41], [5.616, 2.018, 12.263], [1.741, 9.798, 5.671], [8.623, 4.385, 10.697], [8.673, 8.107, 7.113], [3.147, 9.31, 7.869], [7.363, 6.9, 14.066], [2.994, 8.197, 12.353], [8.079, 9.328, 11.02], [3.262, 2.797, 5.606], [2.335, 5.307, 8.716], [7.284, 8.193, 10.163], [7.261, 0.201, 10.967], [7.056, 1.779, 11.43], [8.213, 8.81, 12.553], [0.245, 10.005, 6.205], [3.457, 2.205, 23.45], [7.761, 9.464, 18.559], [-0.368, 0.45, 17.674], [1.015, 2.204, 23.51], [3.763, 0.597, 18.998], [2.164, 3.953, 23.085], [8.665, 7.453, 21.496], [8.892, 2.265, 14.353], [10.076, 5.703, 21.986], [8.705, 9.208, 23.446], [4.355, 5.794, 19.766], [6.81, 4.816, 16.414], [3.041, 5.084, 14.717], [2.421, 9.578, 19.025], [9.072, 4.347, 14.886], [8.705, 2.208, 23.449], [6.263, 2.205, 23.503], [2.164, 0.453, 23.084], [5.944, 0.456, 21.685], [7.443, 1.887, 15.646], [7.41, 3.955, 23.077], [3.443, 3.95, 19.354], [1.015, 9.202, 23.509], [10.078, 2.205, 21.98], [8.667, 0.462, 21.492], [3.193, 3.476, 16.012], [6.026, 8.861, 17.856], [4.778, 9.156, 19.742], [9.293, 6.844, 17.504], [1.692, 4.752, 19.266], [2.164, 7.452, 23.086], [9.464, 3.965, 17.784], [0.314, 5.455, 18.039], [4.826, 5.706, 21.976], [5.94, 3.956, 21.686], [7.411, 7.454, 23.078], [5.106, 0.223, 17.6], [8.935, 0.473, 19.321], [3.417, 0.456, 21.498], [6.701, 7.216, 19.174], [6.264, 5.706, 23.502], [3.457, 9.208, 23.456], [8.617, 7.564, 19.319], [3.416, 7.459, 21.499], [3.284, 7.736, 19.36], [7.414, 0.456, 23.076], [0.692, 0.454, 21.694], [10.08, 9.203, 21.979], [6.712, 7.393, 16.658], [8.476, 3.677, 19.445], [4.346, 7.5, 17.675], [4.826, 2.205, 21.977], [6.705, 4.37, 18.948], [9.598, 5.712, 19.828], [4.605, 2.251, 19.87], [0.69, 3.956, 21.699], [1.017, 5.703, 23.517], [3.46, 5.706, 23.453], [9.878, 9.12, 19.89], [6.265, 9.206, 23.504], [7.599, 1.89, 18.836], [2.824, 2.254, 18.024], [8.662, 3.961, 21.494], [3.413, 3.959, 21.496], [8.705, 5.704, 23.458], [4.311, 4.418, 17.526], [0.692, 7.45, 21.697], [8.184, 6.132, 15.665], [4.826, 9.206, 21.98], [5.841, 5.87, 17.878], [0.03, 2.878, 13.194], [5.942, 7.456, 21.687], [3.742, 2.123, 10.284], [2.838, 6.682, 16.045], [1.218, 4.552, 16.49], [10.046, 0.572, 14.708], [0.619, 9.052, 17.61], [0.422, 2.298, 17.01], [1.806, 2.388, 15.15], [6.505, 9.466, 14.501], [10.094, 8.948, 14.633], [5.645, 8.275, 12.459], [9.924, 2.194, 19.919], [3.39, 1.048, 12.806], [1.654, 7.22, 17.908], [1.299, 1.187, 13.416], [5.896, 0.986, 14.324], [0.644, 4.75, 14.225], [6.257, 2.722, 17.229], [4.732, 2.377, 15.58]]}, "notes_on_the_results": {"known_limit": "Where our DFT code holds a lanthanide's 4f shell in the core, it uses pslibrary's PAW files with an added f projector. That projector was set by agreement with VASP, so a repeat in VASP isn't wholly independent. "}, "run_times": ["melt and quench of 2 cells with the learned potential PET-MAD, 64 runs (162 atoms): 2,277 to 5,205 s each on 4 vCPUs (AMD EPYC, Intel Xeon).", "r²SCAN relaxation in our DFT code, 122 runs (162 atoms): 187 to 1,549 s each on 16 vCPUs (AMD EPYC, Intel Xeon).", "HSE06 single point in our DFT code, 3 runs (162 atoms): 560 to 1,473 s each on 16 vCPUs (AMD EPYC, Intel Xeon)."]}